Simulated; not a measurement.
{"material": "amorphous In₆₀Ga₃₂Zn₈ oxide", "family": "amorphous oxide semiconductors", "design": {"base": "In", "second": "Zn", "second_percent": 8, "third": "Ga", "third_percent": 32, "fourth": null, "fourth_percent": 0}, "nominal_atomic_percent": {"Ga": 13.01, "In": 24.39, "O": 59.35, "Zn": 3.25}, "method": "One cell of this glass, which learned potentials quenched from the melt and DFT then relaxed. One cell's values scatter about the glass's. Springs kept the hot anions from pairing. So fast a quench leaves more disorder than a real glass has, and the composition may really crystallise or unmix. VASP then calculated the cells in r²SCAN+rVV10 at one k-point, without spin. A cell counts as relaxed if no force is over 0.15 eV/Å. A learned potential proposes how the ions follow a strain or a field, and directions in which it slides are pinned. That can leave one cell's modulus a fifth too high. The moduli are Voigt's averages, an upper bound. Neighbours are counted within 1.32 times the cation's usual distance to its three nearest anions, and their means are over the cations. The mean bond length averages each kind of bond's median. The formation energy is from the elements' crystals and molecules, whose runs had their own cutoff and k-meshes, with no correction. The electrons' responses are plain r²SCAN's. ε∞ is from our DFT code, by perturbation theory on a 3×3×3 mesh, with the cells as VASP had relaxed them. The ions' part of κ is VASP's, with Born charges from a finite field at one k-point. The spectrum is VASP's, of independent electrons on a 3×3×3 mesh, with the empty bands raised by HSE06's shift. Tauc's line is fitted where α is 30,000 to 200,000 per cm, and no gap is given where it ends well below the cells' lowest transitions. The index is at 633 nm, from our DFT code's ε∞, with that spectrum's dispersion.", "check_against_measurements": {"summary": "Against measurements on dense films and bulk glasses of oxides and oxynitrides, this method's mean error, and its root-mean-square error in a change, were: density 1% low and 5% (45 cases); Young's modulus 18% low and 21% (29 cases); index 1% high and 3% (34 cases); dielectric constant κ 3% low and 37% (76 cases); Tauc gap 13% low and 23% (31 cases, and 1 with no value). Over amorphous materials of all sorts, they were 1% high and 2% for 50 bond lengths, and 1% high and 13% for 53 coordination numbers. No formation energy or thermal conductivity was compared. Those cases had ε∞ from VASP's finite field at one k-point, so the index and κ with our DFT code's ε∞ haven't been compared with measurements.", "properties": {"density": {"bar": "met", "least_change_taken_as_resolved": "12%"}, "Young's modulus": {"bar": "missed, with an error in a change of 21% (23% among films), against a bar of 11% and 64% for predicting no change", "least_change_taken_as_resolved": "26%"}, "refractive index": {"bar": "missed, with an error in a change of 4.1% among films, against a bar of 3.5% and 19% for predicting no change", "least_change_taken_as_resolved": "7%"}, "dielectric constant κ": {"bar": "missed, with an error in a change of 37% (45% among films), against a bar of 15% and 90% for predicting no change", "least_change_taken_as_resolved": "57%"}, "mean bond length": {"bar": "missed, with an error in a change of 2.7% among films, against a bar of 2% and 22% for predicting no change", "least_change_taken_as_resolved": "4%"}, "mean coordination number": {"bar": "missed, with an error in a change of 13% (15% among films), against a bar of 10% and 69% for predicting no change", "least_change_taken_as_resolved": "17%"}}}, "atoms_in_the_cell": {"Ga": 13, "In": 25, "O": 60, "Zn": 3}, "density_g_per_cm3": 6.231, "youngs_modulus_gpa": 100.21, "mean_coordination": 5.073, "mean_bond_length_angstrom": 2.063, "formation_energy_ev_per_atom": -1.831, "static_dielectric_constant": 14.177, "refractive_index": 2.096, "bulk_modulus_gpa": 82.677, "shear_modulus_gpa": 38.602, "electronic_dielectric_constant": 4.17, "hse06_gap_between_levels_at_gamma_ev": 2.469, "failures": [], "structure_from_the_learned_potential": {"cubic_cell_side_angstrom": 10.997, "positions_angstrom": {"Ga": [[9.495, 7.041, 2.102], [6.336, 10.613, 8.669], [9.893, 6.192, 10.363], [1.504, 2.488, 7.296], [4.63, 6.175, 0.18], [9.808, 0.898, 8.587], [0.233, 1.002, 2.927], [1.664, 7.437, 0.974], [9.554, 5.701, 5.104], [10.049, 4.626, 7.614], [3.208, 2.361, 3.681], [1.849, 5.705, 6.339], [4.047, 0.748, 6.421]], "In": [[9.056, 9.896, 3.311], [9.85, 2.152, 5.191], [3.934, 0.4, 10.744], [4.094, 8.64, 5.197], [4.222, 3.283, 8.89], [8.075, 0.514, 0.235], [5.237, 5.625, 6.793], [0.943, 10.499, 5.908], [6.172, 9.021, 1.492], [7.272, 4.681, 9.351], [7.294, 7.986, 9.611], [5.976, 3.1, 4.214], [0.872, 2.613, 10.525], [6.593, 6.207, 3.19], [0.96, 7.707, 4.254], [0.551, 10.271, 0.057], [7.536, 7.703, 6.433], [0.643, 4.561, 2.868], [7.325, 2.228, 7.279], [1.981, 5.586, 9.171], [10.833, 8.129, 7.98], [5.697, 3.324, 1.031], [8.935, 3.796, 1.601], [3.649, 5.813, 3.45], [3.152, 10.253, 2.753]], "O": [[1.938, 0.865, 10.99], [9.367, 7.751, 9.529], [2.857, 6.623, 10.799], [4.994, 7.747, 3.229], [2.466, 4.021, 3.625], [0.253, 2.117, 8.612], [0.438, 5.746, 4.873], [10.991, 3.815, 0.942], [0.93, 4.241, 7.071], [10.439, 10.847, 1.786], [10.363, 0.164, 4.414], [5.326, 5.056, 4.716], [9.098, 1.197, 6.864], [7.472, 9.263, 7.864], [9.589, 6.427, 6.959], [10.485, 10.297, 7.768], [4.846, 5.331, 1.803], [7.747, 7.56, 2.0], [2.506, 3.78, 10.0], [5.381, 4.707, 10.279], [10.251, 8.24, 3.208], [7.528, 10.557, 2.118], [4.625, 10.421, 1.413], [5.821, 0.556, 7.038], [5.43, 7.647, 6.356], [5.029, 2.068, 10.425], [7.67, 0.942, 9.012], [10.011, 0.621, 10.395], [7.657, 2.504, 0.624], [1.797, 6.486, 2.563], [7.1, 4.167, 2.682], [1.895, 9.189, 1.34], [8.418, 5.341, 0.047], [10.898, 5.173, 9.278], [0.965, 1.606, 5.799], [6.938, 9.887, 10.501], [10.825, 6.982, 0.75], [5.733, 7.579, 10.963], [5.948, 3.75, 7.693], [8.704, 3.585, 8.413], [1.585, 6.985, 7.69], [7.942, 6.538, 4.788], [4.525, 10.194, 9.168], [4.667, 10.579, 4.607], [0.035, 8.642, 5.908], [2.891, 6.758, 5.184], [2.205, 9.359, 4.313], [6.861, 6.406, 8.205], [1.249, 9.003, 9.524], [2.074, 1.064, 3.02], [4.753, 2.402, 2.634], [3.423, 5.032, 7.567], [7.881, 9.624, 5.122], [7.36, 1.858, 5.049], [9.663, 5.386, 2.938], [2.935, 10.199, 6.747], [3.158, 1.829, 7.779], [4.159, 2.217, 5.248], [9.354, 4.024, 5.857], [10.43, 2.672, 3.225]], "Zn": [[8.934, 10.214, 6.604], [2.8, 9.528, 8.571], [6.497, 0.034, 5.026]]}}, "structure_relaxed_by_dft": {"cubic_cell_side_angstrom": 10.954, "positions_angstrom": {"Ga": [[9.452, 7.009, 2.082], [6.334, 10.558, 8.657], [9.876, 6.144, 10.333], [1.512, 2.471, 7.241], [4.624, 6.149, 0.175], [9.752, 0.922, 8.569], [0.205, 0.962, 2.876], [1.669, 7.449, 0.941], [9.512, 5.682, 5.068], [10.023, 4.586, 7.572], [3.166, 2.352, 3.682], [1.854, 5.692, 6.297], [4.048, 0.719, 6.394]], "In": [[8.99, 9.824, 3.311], [9.784, 2.133, 5.13], [3.887, 0.377, 10.654], [4.061, 8.628, 5.213], [4.206, 3.252, 8.849], [8.066, 0.53, 0.275], [5.236, 5.604, 6.771], [0.944, 10.467, 5.897], [6.135, 9.009, 1.506], [7.247, 4.64, 9.333], [7.29, 7.943, 9.6], [5.936, 3.093, 4.209], [0.82, 2.62, 10.466], [6.558, 6.188, 3.171], [0.958, 7.699, 4.24], [0.532, 10.236, 0.033], [7.513, 7.669, 6.424], [0.643, 4.566, 2.837], [7.304, 2.208, 7.242], [2.001, 5.57, 9.127], [10.788, 8.089, 7.955], [5.65, 3.286, 1.026], [8.89, 3.767, 1.618], [3.627, 5.813, 3.432], [3.158, 10.23, 2.745]], "O": [[1.908, 0.871, 10.908], [9.35, 7.715, 9.505], [2.866, 6.625, 10.734], [4.967, 7.763, 3.208], [2.449, 4.023, 3.618], [0.23, 2.155, 8.534], [0.445, 5.735, 4.847], [10.932, 3.872, 0.911], [0.939, 4.226, 7.017], [10.338, 10.736, 1.758], [10.307, 0.151, 4.386], [5.292, 5.051, 4.699], [9.071, 1.174, 6.812], [7.483, 9.22, 7.854], [9.552, 6.403, 6.934], [10.478, 10.269, 7.798], [4.823, 5.304, 1.802], [7.713, 7.575, 2.012], [2.494, 3.755, 9.962], [5.348, 4.667, 10.237], [10.193, 8.184, 3.227], [7.458, 10.571, 2.169], [4.602, 10.399, 1.379], [5.822, 0.549, 7.029], [5.406, 7.634, 6.357], [5.033, 2.02, 10.359], [7.689, 0.93, 8.987], [10.011, 0.748, 10.401], [7.613, 2.522, 0.584], [1.796, 6.485, 2.536], [7.065, 4.145, 2.683], [1.891, 9.198, 1.343], [8.374, 5.342, 0.074], [10.881, 5.148, 9.228], [0.991, 1.606, 5.721], [6.957, 9.851, 10.494], [10.79, 6.977, 0.75], [5.724, 7.558, 10.931], [5.935, 3.725, 7.656], [8.683, 3.552, 8.395], [1.613, 6.99, 7.653], [7.875, 6.491, 4.783], [4.526, 10.078, 9.13], [4.642, 10.566, 4.617], [0.003, 8.625, 5.894], [2.89, 6.767, 5.158], [2.18, 9.363, 4.304], [6.838, 6.37, 8.191], [1.243, 8.894, 9.542], [2.046, 1.067, 2.963], [4.717, 2.371, 2.627], [3.419, 5.003, 7.527], [7.846, 9.553, 5.121], [7.341, 1.847, 5.008], [9.611, 5.362, 2.945], [2.934, 10.113, 6.742], [3.147, 1.781, 7.763], [4.129, 2.229, 5.252], [9.309, 3.997, 5.822], [10.355, 2.647, 3.155]], "Zn": [[8.93, 10.157, 6.592], [2.801, 9.368, 8.544], [6.496, 0.025, 4.987]]}}, "run_times": ["r²SCAN response to a field in our DFT code, 4 runs (98 to 101 atoms): 26 to 36 s each on one H100."]}